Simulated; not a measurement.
{"formula": "Ce2PuHf3N6", "space_group": "C2/m", "property": "Bader charges", "method": {"name": "r²SCAN, with Bader's analysis of the density", "program": "our DFT code", "known_error": "In our tests on over 100 crystals, our DFT code's and VASP's mean charges of an element differed by 0.01 e in the median, and by about 0.3 e at most, in perchlorates, where our DFT code's match a calculation with all the electrons."}, "notes": ["A Bader charge is not an oxidation state: in a salt it's usually smaller, and in an alloy it also counts how the atoms share the space.", "Our own script averages the atoms' charges, and gives any maximum of the density on a bond between two like atoms of a non-metal or metalloid to those atoms.", "Electrons between the atoms, as in an electride, count as an atom's unless the density has a maximum there.", "The values leave out spin–orbit coupling.", "The remaining notes are on the crystal's structure and ground state.", "r²SCAN leaves the 4f electron of trivalent Ce at the Fermi level, which can make an insulator a metal. A partly filled 4f shell has several states in r²SCAN, and a calculation can end in one that is up to 0.1 eV per atom above the lowest.", "A partly filled 5f shell has several states in r²SCAN, and a calculation can end in one that is up to 0.1 eV per atom above the lowest, with another gap and another ranking of the magnetic orders. In our tests, r²SCAN's volumes for metals with moments on plutonium ran from 6% too small to 10% too large.", "The ground state's moments on plutonium are the spins alone, without the orbital moments that spin–orbit coupling brings. The real moments on plutonium, and their order, may be quite different, and in many such metals they vanish.", "DFT can miss strong correlation in the 5f bands of plutonium, so the real states at the Fermi level may be quite different.", "r²SCAN can give a metal moments that are too large, or that the real one lacks, and can choose the wrong order."], "caution": "The crystal's structure or ground state is in some doubt; see the notes after the results.", "values": {"mean_charges_e": {"Ce": 1.46, "Pu": 1.39, "Hf": 2.25, "N": -1.85}, "mean_basin_volumes_Å3": {"Ce": 17.6, "Pu": 18.2, "Hf": 10.9, "N": 12.6}}, "structure": {"cell": {"a": 14.924, "b": 3.289, "c": 6.887, "beta": 107.01}, "sites": [["Ce", "4i", 0.3329, 0, 0.6664], ["Pu", "2a", 0, 0, 0], ["Hf", "2c", 0, 0, 0.5], ["Hf", "4i", 0.334, 0, 0.1657], ["N", "4i", 0.157, 0, 0.6066], ["N", "4i", 0.1754, 0, 0.0607], ["N", "4i", 0.4909, 0, 0.2716]], "relaxed_in": "r²SCAN", "starting_structure": "a calculated one from the Alexandria database"}, "ground_state": {"method": "r²SCAN", "program": "our DFT code", "energy_above_hull_meV_per_atom": 11, "magnetic_order": "antiferromagnetic", "kind_of_order_is_decided_in_this_method": false}, "notes_on_the_results": {"notes": ["The remaining notes are on the crystal's structure and ground state.", "The magnetic order is undecided, since the lowest states are too close to rank with confidence."]}, "run_times": {"this_property": ["Our DFT code, r²SCAN single point with Bader charges (24 atoms, 324 k-points, spin-polarised): 2.4 min on 16 vCPUs (Intel Xeon)."]}}